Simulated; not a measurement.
{"material": "amorphous P₂Zr₂O₉ on GaAs", "family": "amorphous insulators on silicon, germanium and other cubic channels", "design": {"channel": "GaAs", "host": "Zr", "guest": "P", "share": 0.5, "nitrogen": 0}, "what": "one cell of amorphous P₂Zr₂O₉", "formula": "Zr16O72P16", "method": "Quenched from the melt with the learned potential PET-MAD, which also gave the vibrations, and relaxed with its cell in r²SCAN (our DFT code). The gap with vibrations is from one snapshot, so its difference from the gap at rest is noisy. A gap is at Γ. It passes over one filled level for every 20 anions, and up to as many empty ones that are spread over fewer than ten atoms. The optical permittivity is from r²SCAN in VASP.", "check_against_measurements": {"summary": "This method failed its check, against internal photoemission from one group on 12 channels and photoemission from seven groups on silicon. Between channels, a change in the insulator's conduction edge over the channel's valence edge was 0.68 eV off (root mean square), where 0.5 was allowed and predicting no change gives 0.70. A change of insulator was 0.69 eV off for electrons, against 0.64, and 0.87 for holes, against 0.92. Without silica, both were about twice as far off as predicting no change. Against internal photoemission, the conduction edges of insulators other than silica lay 0.5 eV too low on silicon, on average, and 0.5 eV too high on germanium. Barriers for holes were 0.7 eV too high on average, and Al₂O₃'s and HfO₂'s on silicon 0.9 to 2.3 eV too high. Nine of the alloy channels weren't compared, SiGe among them. The channel's gap, which the barrier for electrons subtracts, is unchecked, as are the density, the permittivity and the bonds.", "properties": {}}, "caveats": ["By our own rule, a cell is partly crystallised if its cations' strongest Bragg peak is over half a perfect crystal's. Glassy ones have 0.15 to 0.4 of it, and some lie between.", "The hybrid's gaps of these glasses can miss those of real films by about 2 eV either way. Silica's is 9.9 eV against a measured 8.9 (Afanas'ev and Stesmans, 2000)."], "quench_ps": 13.8, "partly_crystallised": false, "density_g_cm3": 3.052, "optical_permittivity_zz": 2.623, "gap_ev": {"r2scan": 4.511, "hse06": 5.909, "dielectric_dependent_pbe0": 7.624, "dielectric_dependent_pbe0_with_vibrations": 7.793}, "cations": {"P": {"anions_around": 4.0, "median_bond_angstrom": 1.533}, "Zr": {"anions_around": 5.812, "median_bond_angstrom": 2.085}}, "largest_force_left_ev_angstrom": 0.053, "structure_from_learned_potential": {"lattice_angstrom": [[11.967, 0.0, 0.0], [0.0, 11.967, 0.0], [0.0, 0.0, 11.967]], "sites_fractional": [["O", 0.9125, 0.9018, 0.5828], ["O", 0.2216, 0.5303, 0.0036], ["Zr", 0.7142, 0.0694, 0.3648], ["O", 0.711, 0.1661, 0.0556], ["P", 0.2586, 0.6199, 0.0845], ["O", 0.1654, 0.7019, 0.1177], ["O", 0.875, 0.0239, 0.4216], ["O", 0.0504, 0.6682, 0.3447], ["O", 0.4524, 0.934, 0.6154], ["O", 0.644, 0.8919, 0.7416], ["O", 0.2309, 0.5694, 0.7932], ["O", 0.0197, 0.2538, 0.1807], ["Zr", 0.5257, 0.9895, 0.7606], ["O", 0.7011, 0.582, 0.1651], ["O", 0.5543, 0.1426, 0.6922], ["Zr", 0.218, 0.0134, 0.3888], ["P", 0.4524, 0.1917, 0.3823], ["O", 0.8696, 0.6897, 0.2309], ["Zr", 0.3677, 0.4013, 0.2121], ["O", 0.6472, 0.9325, 0.4671], ["Zr", 0.5454, 0.4382, 0.7431], ["O", 0.2235, 0.9355, 0.2444], ["P", 0.1999, 0.0442, 0.7024], ["P", 0.9639, 0.0226, 0.9694], ["O", 0.5413, 0.7034, 0.1746], ["Zr", 0.5081, 0.7412, 0.9998], ["O", 0.3466, 0.6979, 0.0317], ["O", 0.9037, 0.8169, 0.3937], ["O", 0.9267, 0.4451, 0.8252], ["O", 0.1145, 0.333, 0.9614], ["O", 0.4329, 0.8718, 0.8783], ["O", 0.8261, 0.7911, 0.7994], ["O", 0.3255, 0.7712, 0.5919], ["P", 0.6011, 0.1212, 0.0113], ["O", 0.3461, 0.9024, 0.4336], ["O", 0.2202, 0.3138, 0.2164], ["Zr", 0.9579, 0.8673, 0.7372], ["P", 0.2496, 0.472, 0.6999], ["O", 0.1914, 0.1559, 0.759], ["O", 0.5577, 0.23, 0.9392], ["O", 0.7906, 0.1933, 0.284], ["P", 0.5823, 0.2097, 0.586], ["P", 0.6347, 0.8073, 0.4636], ["O", 0.8457, 0.392, 0.117], ["P", 0.1382, 0.2137, 0.202], ["O", 0.8812, 0.9783, 0.878], ["O", 0.504, 0.7773, 0.4863], ["P", 0.3043, 0.8909, 0.8705], ["O", 0.2308, 0.0452, 0.5816], ["O", 0.4703, 0.2015, 0.5141], ["O", 0.002, 0.561, 0.0097], ["O", 0.6288, 0.7374, 0.884], ["Zr", 0.6879, 0.7082, 0.7235], ["Zr", 0.2029, 0.6958, 0.6795], ["O", 0.0676, 0.9407, 0.4458], ["O", 0.6794, 0.1643, 0.5219], ["O", 0.7201, 0.9523, 0.2471], ["O", 0.5185, 0.4914, 0.2227], ["O", 0.6944, 0.7482, 0.5598], ["Zr", 0.8604, 0.5504, 0.0911], ["O", 0.2563, 0.9305, 0.9794], ["O", 0.6644, 0.7528, 0.355], ["O", 0.5906, 0.3332, 0.6166], ["Zr", 0.8516, 0.2271, 0.1425], ["P", 0.4049, 0.8513, 0.5315], ["O", 0.3512, 0.2171, 0.9163], ["O", 0.5549, 0.1392, 0.3324], ["O", 0.7865, 0.5536, 0.9388], ["O", 0.4596, 0.3969, 0.8854], ["O", 0.4303, 0.3113, 0.3412], ["Zr", 0.7322, 0.8745, 0.9281], ["O", 0.0482, 0.7359, 0.7012], ["P", 0.9423, 0.9249, 0.4588], ["P", 0.8084, 0.4948, 0.8255], ["O", 0.0124, 0.8402, 0.2195], ["P", 0.5747, 0.5783, 0.1501], ["O", 0.8007, 0.5816, 0.7301], ["P", 0.4447, 0.2931, 0.9553], ["O", 0.2148, 0.544, 0.5973], ["O", 0.6259, 0.0363, 0.9114], ["O", 0.3066, 0.9889, 0.7775], ["Zr", 0.1797, 0.1933, 0.9317], ["O", 0.1023, 0.967, 0.7302], ["O", 0.3037, 0.5581, 0.1887], ["Zr", 0.1457, 0.8683, 0.1214], ["O", 0.3483, 0.1231, 0.3703], ["O", 0.8098, 0.805, 0.0507], ["O", 0.709, 0.4142, 0.8066], ["O", 0.5631, 0.5932, 0.7161], ["O", 0.5414, 0.5696, 0.0261], ["O", 0.6072, 0.8619, 0.0569], ["O", 0.1662, 0.3874, 0.7419], ["P", 0.9686, 0.7443, 0.2953], ["O", 0.4244, 0.3265, 0.077], ["O", 0.2462, 0.7912, 0.8205], ["Zr", 0.0887, 0.4791, 0.8976], ["O", 0.371, 0.4372, 0.6882], ["O", 0.0361, 0.9211, 0.9994], ["O", 0.1374, 0.1419, 0.3079], ["O", 0.5117, 0.085, 0.0865], ["O", 0.9072, 0.0715, 0.0706], ["O", 0.1797, 0.1452, 0.0993], ["Zr", 0.7088, 0.802, 0.1899], ["O", 0.0345, 0.1109, 0.9109]]}, "structure_after_r2scan": {"lattice_angstrom": [[12.075, -0.158, -0.0], [-0.158, 12.026, 0.06], [-0.0, 0.06, 11.646]], "sites_fractional": [["O", 0.9062, 0.924, 0.5849], ["O", 0.2117, 0.5139, 0.0307], ["Zr", 0.6974, 0.0716, 0.3208], ["O", 0.7079, 0.2215, 0.0122], ["P", 0.2636, 0.6114, 0.0961], ["O", 0.1813, 0.6975, 0.135], ["O", 0.8529, 0.0335, 0.4107], ["O", 0.0307, 0.6726, 0.3881], ["O", 0.4472, 0.9185, 0.6361], ["O", 0.6581, 0.8995, 0.7502], ["O", 0.223, 0.5729, 0.8081], ["O", 0.0165, 0.2632, 0.1827], ["Zr", 0.5395, 0.9891, 0.7693], ["O", 0.6998, 0.5825, 0.1594], ["O", 0.578, 0.1341, 0.6894], ["Zr", 0.2111, 0.0182, 0.39], ["P", 0.4421, 0.1941, 0.3889], ["O", 0.8646, 0.6862, 0.2479], ["Zr", 0.3676, 0.3967, 0.2206], ["O", 0.6243, 0.9397, 0.4412], ["Zr", 0.5631, 0.4248, 0.7503], ["O", 0.2289, 0.9311, 0.2492], ["P", 0.1957, 0.0384, 0.7066], ["P", 0.9647, 0.0358, 0.971], ["O", 0.5338, 0.6866, 0.1699], ["Zr", 0.5067, 0.7337, 0.9945], ["O", 0.3472, 0.676, 0.019], ["O", 0.8912, 0.8276, 0.4], ["O", 0.9385, 0.4673, 0.8074], ["O", 0.0628, 0.3405, 0.9639], ["O", 0.433, 0.8774, 0.8838], ["O", 0.8282, 0.782, 0.7963], ["O", 0.3056, 0.7734, 0.5684], ["P", 0.6319, 0.1199, 0.0219], ["O", 0.3583, 0.9292, 0.4362], ["O", 0.2168, 0.3189, 0.2259], ["Zr", 0.9583, 0.8633, 0.7317], ["P", 0.2605, 0.4696, 0.7311], ["O", 0.185, 0.1575, 0.7405], ["O", 0.5067, 0.1517, 0.9785], ["O", 0.7794, 0.2031, 0.2551], ["P", 0.5894, 0.2043, 0.5778], ["P", 0.6181, 0.8158, 0.4573], ["O", 0.8571, 0.4226, 0.102], ["P", 0.1343, 0.2223, 0.193], ["O", 0.8951, 0.961, 0.8853], ["O", 0.4914, 0.7797, 0.4866], ["P", 0.3048, 0.8849, 0.8673], ["O", 0.2251, 0.0243, 0.583], ["O", 0.4685, 0.1879, 0.5226], ["O", 0.0043, 0.602, 0.0008], ["O", 0.6239, 0.7363, 0.8746], ["Zr", 0.6902, 0.7041, 0.7163], ["Zr", 0.199, 0.6867, 0.6688], ["O", 0.05, 0.9634, 0.4352], ["O", 0.6766, 0.1702, 0.4967], ["O", 0.7429, 0.9304, 0.2413], ["O", 0.5259, 0.4734, 0.2101], ["O", 0.6833, 0.7725, 0.56], ["Zr", 0.8586, 0.5843, 0.0754], ["O", 0.2488, 0.8976, 0.9809], ["O", 0.646, 0.7455, 0.356], ["O", 0.5911, 0.327, 0.6133], ["Zr", 0.8552, 0.2584, 0.1216], ["P", 0.3979, 0.8574, 0.5323], ["O", 0.3361, 0.2341, 0.9064], ["O", 0.5312, 0.1376, 0.3244], ["O", 0.79, 0.5672, 0.914], ["O", 0.5165, 0.3446, 0.9006], ["O", 0.4334, 0.3188, 0.3578], ["Zr", 0.7393, 0.8639, 0.9288], ["O", 0.0502, 0.7354, 0.6892], ["P", 0.9261, 0.9441, 0.4537], ["P", 0.8186, 0.5047, 0.8031], ["O", 0.0172, 0.824, 0.2326], ["P", 0.5754, 0.5675, 0.1396], ["O", 0.805, 0.5841, 0.6994], ["P", 0.4424, 0.2646, 0.9676], ["O", 0.2266, 0.5212, 0.6144], ["O", 0.6516, 0.0317, 0.9252], ["O", 0.2985, 0.9963, 0.7911], ["Zr", 0.1614, 0.229, 0.9058], ["O", 0.1004, 0.9611, 0.7452], ["O", 0.3195, 0.5576, 0.2018], ["Zr", 0.1448, 0.8624, 0.1304], ["O", 0.3277, 0.1432, 0.378], ["O", 0.8089, 0.7664, 0.0447], ["O", 0.7298, 0.411, 0.7906], ["O", 0.5759, 0.5797, 0.7143], ["O", 0.5464, 0.5629, 0.0108], ["O", 0.6144, 0.8483, 0.0563], ["O", 0.184, 0.3782, 0.7825], ["P", 0.9595, 0.7433, 0.3186], ["O", 0.4184, 0.3066, 0.088], ["O", 0.2606, 0.7886, 0.7977], ["Zr", 0.0809, 0.4925, 0.9105], ["O", 0.3815, 0.4434, 0.7366], ["O", 0.0374, 0.9563, 0.0374], ["O", 0.1337, 0.1325, 0.2867], ["O", 0.6221, 0.0715, 0.1392], ["O", 0.8878, 0.0979, 0.0482], ["O", 0.1763, 0.1769, 0.0774], ["Zr", 0.7093, 0.7832, 0.1953], ["O", 0.034, 0.1159, 0.8972]]}, "run_times": ["r²SCAN and HSE06 on the channel's crystal in our DFT code (8 atoms): 46 s on 16 vCPUs (Intel Xeon).", "melt, quench and vibrations of the glass with PET-MAD, 6 runs (104 atoms): 822 to 900 s each on 4 vCPUs (Intel Xeon).", "r²SCAN relaxation of the glass in our DFT code, 6 runs (104 atoms): 122 to 902 s each on 16 vCPUs (AMD EPYC, Intel Xeon).", "levels of the glass in our DFT code, once with HSE06 and twice with dielectric-dependent PBE0, 6 runs (104 atoms): 188 to 591 s each on 16 vCPUs (AMD EPYC, Intel Xeon).", "melt and quench of the insulator on the channel with PET-MAD, 10 runs (230 atoms): 764 to 1,260 s each on 16 vCPUs (AMD EPYC).", "r²SCAN relaxation of the stack in our DFT code, 10 runs (230 atoms): 311 to 726 s each on 16 vCPUs (AMD EPYC, Intel Xeon)."]}